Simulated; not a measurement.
{"formula": "CrSe", "space_group": "P6_3/mmc", "property": "shifts of the vibrations at Γ with pressure", "method": {"name": "harmonic modes at Γ, from force constants by displacements in r²SCAN, in cells with 2% less and more volume, with the shape and atoms relaxed, in the same magnetic order", "program": "The DFT code, with our own scripts for the modes and their slopes", "known_error": "In our only test on a metal, Sb, the slope was nearly twice the measured one, while in 14 insulators without moments, half of 62 measured slopes, all under 10 cm⁻¹ per GPa, were met within 0.4."}, "notes": ["A Grüneisen parameter is −d ln ν/d ln V, and a slope is that times the frequency over the bulk modulus, both at zero pressure and 0 K.", "In our tests, two codes' Grüneisen parameters differed by up to 0.15 for lines above 170 cm⁻¹, and mostly by up to 0.4 for those from 90 to 150, and none under 90 was compared. For a line near 90 cm⁻¹ that pressure softens fast, they were −5.9 and −4.4.", "In our tests on 20 non-magnetic metals in r²SCAN, 1.5 times the k-points along each axis changed the highest line's Grüneisen parameter by 3% or less in 18, and by 10 and 14% in the other two.", "The k-points can move a metal's low modes far: in our tests a denser mesh raised one by half in one metal, and made a large imaginary one real in another.", "The remaining notes are on the crystal's structure and ground state.", "A real form can lie above another if it is made at high pressure or temperature. DFT can also misrank two forms, as r²SCAN puts rutile above anatase, and hcp Co above bcc.", "Without a U, r²SCAN can turn an insulating sulfide or selenide with moments into a metal, as r²SCAN did GaV₄S₈ in our tests, though most such metals had no gap in HSE06 either.", "r²SCAN can give a metal moments that are too large, or that the real one lacks, and can choose the wrong order.", "r²SCAN's large moments on Cr made several metals' volumes over 5% too large in our tests.", "r²SCAN puts the magnetic metals Cr, Fe and Co too low in energy beside many of their compounds, so this crystal's energy above the hull may be too high."], "caution": "Some of these results are doubtful; see the notes after them.", "structure": {"cell": {"a": 3.779, "c": 6.226}, "sites": [["Cr", "2a", 0, 0, 0], ["Se", "2c", "1/3", "2/3", 0.25]], "relaxed_in": "r²SCAN", "starting_structure": "a measured one from the Crystallography Open Database"}, "values": {"highest_mode_slope_cm-1_per_GPa": 4.0, "highest_mode_gruneisen_parameter": 1.36, "least_gruneisen_parameter_of_modes_from_50_cm-1": 1.36, "modes": [{"frequency_cm-1": 125, "symmetry": "E2g", "allowed_in": "Raman", "gruneisen_parameter": 2.2, "slope_cm-1_per_GPa": 3.2, "kinetic_energy_and_motion": "Se 100%"}, {"frequency_cm-1": 129, "symmetry": "E2u", "allowed_in": "neither Raman nor infrared", "gruneisen_parameter": 2.4, "slope_cm-1_per_GPa": 3.7, "kinetic_energy_and_motion": "Cr 100%"}, {"frequency_cm-1": 136, "symmetry": "B1g", "allowed_in": "neither Raman nor infrared", "gruneisen_parameter": 2.0, "slope_cm-1_per_GPa": 3.2, "kinetic_energy_and_motion": "Se 100%"}, {"frequency_cm-1": 184, "symmetry": "A2u", "allowed_in": "infrared", "gruneisen_parameter": 2.41, "slope_cm-1_per_GPa": 5.2, "kinetic_energy_and_motion": "Cr 60%, Se 40%; stretches Cr–Se"}, {"frequency_cm-1": 187, "symmetry": "E1u", "allowed_in": "infrared", "gruneisen_parameter": 2.11, "slope_cm-1_per_GPa": 4.7, "kinetic_energy_and_motion": "Cr 60%, Se 40%; stretches Cr–Se"}, {"frequency_cm-1": 245, "symmetry": "B2u", "allowed_in": "neither Raman nor infrared", "gruneisen_parameter": 1.36, "slope_cm-1_per_GPa": 4.0, "kinetic_energy_and_motion": "Cr 100%"}], "bulk_modulus_GPa": 84, "percent_change_of_axes_for_1_percent_of_volume": {"a": 0.35, "c": 0.29}}, "ground_state": {"method": "r²SCAN", "program": "dft", "energy_above_hull_meV_per_atom": 38, "magnetic_order": "ferromagnetic"}, "notes_on_the_results": {"notes": ["If it's really a metal, free electrons largely hide the infrared lines.", "A separate calculation of its harmonic spectrum, by frozen waves, found no imaginary mode at its own wavevectors.", "The remaining notes are on the crystal's structure and ground state.", "Its volume ends 7% larger than in the measured structure from which it began, which is beyond the usual error.", "Another structure of this formula, one built by analogy with a form of MnSe, in space group Fm-3m, lies 9 meV per atom below the crystal.", "The Cr ions lie on a symmetry axis and, by a rough count from the net moment, may have their d level partly filled, and no run started from a Jahn–Teller distortion that alternates from ion to ion. So r²SCAN could have missed a gap that needs such a distortion, or an order of the orbitals or charges."]}, "run_times": {"this_property": ["r²SCAN relaxation in a fixed cell, 5 runs (4 atoms, 3,300 k-points, spin-polarised, 1 step): 9 to 17 s each on 16 vCPUs (AMD EPYC), summing to 62 s.", "r²SCAN finite-difference Γ-point phonons with their ground state, 3 runs (4 atoms, 3,179 k-points, spin-polarised): 2.3 to 3.7 min each on 16 vCPUs (Intel Xeon), summing to 9.4 min.", "Together these used 2.8 vCPU-hours."]}}